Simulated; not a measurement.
{"formula": "SrAu3Sc4O12", "space_group": "Im-3", "property": "Bader charges", "method": {"name": "r²SCAN, with Bader's analysis of the density", "program": "our DFT code", "known_error": "In our tests on over 100 crystals, our DFT code's and VASP's mean charges of an element differed by 0.01 e in the median, and by about 0.3 e at most, in perchlorates, where our DFT code's match a calculation with all the electrons."}, "notes": ["A Bader charge is not an oxidation state: in a salt it's usually smaller, and in an alloy it also counts how the atoms share the space.", "Our own script averages the atoms' charges, and gives any maximum of the density on a bond between two like atoms of a non-metal or metalloid to those atoms.", "Electrons between the atoms, as in an electride, count as an atom's unless the density has a maximum there.", "The values leave out spin–orbit coupling.", "The remaining notes are on the crystal's structure and ground state.", "Without a U, r²SCAN can turn an insulating oxide or halide with moments into a metal.", "r²SCAN can give a metal moments that are too large, or that the real one lacks, and can choose the wrong order."], "caution": "The crystal's structure or ground state is in some doubt; see the notes after the results.", "values": {"mean_charges_e": {"Sr": 1.61, "Au": 1.24, "Sc": 2.13, "O": -1.15}, "mean_basin_volumes_Å3": {"Sr": 15.4, "Au": 15.9, "Sc": 8.3, "O": 12.2}}, "structure": {"cell": {"a": 7.852}, "sites": [["Sr", "2a", 0, 0, 0], ["Au", "6b", 0, 0.5, 0.5], ["Sc", "8c", 0.25, 0.25, 0.25], ["O", "24g", 0, 0.1691, 0.3085]], "relaxed_in": "r²SCAN", "starting_structure": "a calculated one from the Alexandria database"}, "ground_state": {"method": "r²SCAN", "program": "our DFT code", "energy_above_hull_meV_per_atom": 63, "magnetic_order": "ferromagnetic", "kind_of_order_is_decided_in_this_method": false}, "notes_on_the_results": {"notes": ["The remaining notes are on the crystal's structure and ground state.", "The magnetic order is undecided, since a rougher run with opposed spins, which are slight within the atomic spheres, ended near or below parallel spins and wasn't followed up.", "The ground state's Fermi level lies about 0.2 eV below a gap of about 2.1 eV, with 1 hole between them for every 20 atoms. A functional without exact exchange, or a high symmetry, can spread out a carrier that the real crystal traps."]}, "run_times": {"this_property": ["Our DFT code, r²SCAN single point with Bader charges (20 atoms, 8×8×8 k-mesh, spin-polarised): 21 s on 16 vCPUs (AMD EPYC)."]}}